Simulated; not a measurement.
{"formula": "Ba2MgPt3Ge4", "space_group": "P-4m2", "property": "orbital make-up of the electronic states", "method": {"name": "r²SCAN, with Löwdin's projections of the states", "program": "our DFT code", "known_error": "In our tests on 61 crystals, our DFT code and VASP agreed within 0.05 eV on a centre and 1 point on a share nine times in ten, but another choice of orbitals often changes a share by 10 to 60% of itself, and typically moves a centre by 0.1 eV, or by 0.3 for an early metal's d and 0.7 for a metal's p."}, "notes": ["Our DFT code projects the states on free atoms' orbitals, made orthogonal by Löwdin's method, and our own script averages over energy, so counts and shares are approximate.", "A shell's centre is the mean energy of the middle 80% of its filled states, over all its element's atoms, and its marks are the means around their 10% and 90% points. Its count includes its share of the bonds, so a formally empty shell has one too.", "Energies are from the Fermi level, and states are counted down to −12 eV, or −17 for Ba 5p, Ge 4s and Ge 4p. A shell may have gaps between its marks, so its centre is a mean and needn't be a level. Weight in a distant band can pull a mark far out, and the centre too.", "Densities of states are of both spins, and are converged to about 5%, except beside narrow peaks and in dips. Those at the Fermi level are averaged over about 0.1 eV, so beside a steep edge they take in its tail.", "The rest of the states lies in shells that aren't named, such as most elements' outer s, or in no orbital, as between the atoms. Most metals' empty p shells aren't projected on, so their neighbours' counts and shares take in part of that weight.", "The empty d shell of Ba is projected on for the shares, and not for the counts.", "The d shell of Ba is wide enough to take in part of the neighbours' states, so its weight at the Fermi level can be too high.", "These states are calculated without spin–orbit coupling, which would split Ba 5p and Pt 5d."], "values": {"filled_shells": {"Ba 5p": {"electrons_per_atom": 6.0, "centre_eV": -13.06, "lower_mark_eV": -13.3, "upper_mark_eV": -11.4}, "Pt 5d": {"electrons_per_atom": 9.1, "centre_eV": -3.36, "lower_mark_eV": -5.0, "upper_mark_eV": -1.6}, "Ge 4s": {"electrons_per_atom": 1.6, "centre_eV": -8.47, "lower_mark_eV": -10.4, "upper_mark_eV": -2.7}, "Ge 4p": {"electrons_per_atom": 3.2, "centre_eV": -2.83, "lower_mark_eV": -6.3, "upper_mark_eV": -0.4}}, "states_at_the_fermi_level_per_eV_per_atom": 0.48, "mean_states_per_eV_per_atom_in_ranges_from_the_fermi_level": {"−1.5 to 0 eV": 0.57, "−0.3 to 0 eV": 0.5, "0 to 0.3 eV": 0.44, "0 to 1.5 eV": 0.34}, "shares_at_the_fermi_level_percent": {"Ge 4p": 48, "Pt 5d": 21, "Ba 5d": 19, "Ge 4s": 4, "the rest": 8}, "states_at_the_fermi_level_per_eV_per_atom_of_its_element": {"Ba 5d": 0.46, "Pt 5d": 0.33, "Ge 4s": 0.047, "Ge 4p": 0.58}}, "structure": {"cell": {"a": 4.519, "c": 10.529}, "sites": [["Ba", "2g", 0, 0.5, 0.2558], ["Mg", "1a", 0, 0, 0], ["Pt", "1b", 0.5, 0.5, 0], ["Pt", "2g", 0, 0.5, 0.6136], ["Ge", "1c", 0.5, 0.5, 0.5], ["Ge", "1d", 0, 0, 0.5], ["Ge", "2g", 0, 0.5, 0.8627]], "relaxed_in": "r²SCAN", "starting_structure": "a calculated one from the Alexandria database"}, "ground_state": {"method": "r²SCAN", "program": "our DFT code", "energy_above_hull_meV_per_atom": 86, "magnetic_order": "none"}, "notes_on_the_results": {"notes": ["Within 1.5 eV of the Fermi level the density of states, per eV and atom and averaged over about 0.1 eV, is highest (0.66) at −0.45 eV. Within 1.5 eV of the Fermi level it is lowest (0.23) at the upper end of that range."]}, "run_times": {"this_property": ["Our DFT code, r²SCAN single point with density of states, 2 runs (10 atoms, 256 k-points, 1,575-point k-mesh for the density of states): 35 to 38 s each on 16 vCPUs (AMD EPYC).", "Of these, the runs added for the analysis of the shells (methods run: r²SCAN) used 10 vCPU-minutes.", "Of these, the runs added for the analysis of the Fermi level (methods run: r²SCAN) used 9.3 vCPU-minutes.", "A calculation may also rest on runs that weren't added for it."]}}